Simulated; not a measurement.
{"formula": "KInS2", "space_group": "C2/c", "property": "relaxed structure and ground state", "method": {"name": "PBE0", "program": "dft", "in_general": "The crystal is relaxed with density functional theory in a plane-wave PAW code, using PBE0, a hybrid functional with a quarter of exact exchange, with spin. DFT starts from a learned potential's guess (PET-MAD or PET-OMat) where that lies near the starting structure, and from the starting structure too where the guess goes far. A few collinear magnetic orders are tried wherever a moment survives, and the relaxation keeps the starting symmetry unless such an order lowers it. All this is at 0 K, for perfectly ordered crystals, without zero-point energy, spin–orbit coupling, a Hubbard U or long-range dispersion forces. Here r²SCAN relaxes each crystal first and searches its magnetic orders. PBE0 then relaxes it again on a coarser k-mesh, and its energy is corrected to the usual mesh by the change that r²SCAN shows between the two. In HSE06, where we tested it, that leaves an error of about 2 meV per atom in an insulator, and up to 20 in a metal. Where both functionals give a crystal no moments and a gap of over 0.15 eV, and r²SCAN shows that the coarser mesh displaces its structure, that is corrected in the same way.", "caveats": ["Here k is in the reciprocal axes of the conventional cell. PBE0 is meant for wide gaps. In our tests, those that it put under 5 eV were 0.5 eV too wide on average, though ZnO's and AgCl's were a little too narrow."]}, "values": {"volume_Å3_per_atom": 28.62, "density_g_per_cm3": 3.16, "formation_energy_eV_per_atom": -1.094, "band_gap_eV": 3.9, "least_direct_gap_eV": 3.9, "magnetic_order": "none"}, "structure": {"cell": {"a": 11.104, "b": 11.102, "c": 15.133, "beta": 100.88}, "sites": [["K", "8f", 0.0361, 0.1901, 0.3828], ["K", "8f", 0.2126, 0.4435, 0.1178], ["In", "8f", 0.1005, 0.1874, 0.656], ["In", "8f", 0.1477, 0.4353, 0.8455], ["S", "4e", 0, 0.431, 0.25], ["S", "4e", 0, 0.9465, 0.25], ["S", "8f", 0.045, 0.3149, 0.9456], ["S", "8f", 0.2021, 0.0635, 0.5566], ["S", "8f", 0.2416, 0.19, 0.2473]], "relaxed_in": "PBE0", "starting_structure": "a measured one from the Crystallography Open Database", "before_relaxation": {"space_group": "C2/c", "cell": {"a": 11.003, "b": 10.995, "c": 15.021, "beta": 100.6}, "sites": [["K", "8f", 0.0342, 0.1874, 0.384], ["K", "8f", 0.2168, 0.4382, 0.1165], ["In", "8f", 0.1004, 0.1885, 0.6552], ["In", "8f", 0.1478, 0.4361, 0.8448], ["S", "4e", 0, 0.4284, 0.25], ["S", "4e", 0, 0.9487, 0.25], ["S", "8f", 0.0485, 0.3129, 0.9464], ["S", "8f", 0.2017, 0.0643, 0.5557], ["S", "8f", 0.2403, 0.1879, 0.2494]]}}, "measured": ["Measured at an unlisted temperature: a = 11.003 Å, b = 10.995 Å, c = 15.021 Å and β = 100.60° (Eisenmann and Hofmann, Zeitschrift für Kristallographie 195, 318, 1991; COD 8104474). The relaxed volume is 2.6% larger. In the measured cell, the relaxed fractional coordinates put every atom within 0.08 Å of its measured place."], "notes_on_the_results": {"notes": ["Relaxed KInS₂: space group C2/c, 32 atoms in the primitive cell, 28.62 Å³ per atom, 3.16 g/cm³", "Neighbours: K1 has 8 S (6 at 3.22 to 3.35 and 2 at 3.97 to 4.08 Å) and 3 K (1 at 3.91, 1 at 3.94 and 1 at 3.95 Å). K2 has 7 S (6 at 3.23 to 3.43 and 1 at 3.91 Å), 3 In (1 at 3.89, 1 at 3.93 and 1 at 4.05 Å) and 2 K at 3.91 and 3.94 Å [1 more S at 4.17 Å]. In1 and In2 have 4 S at 2.46 to 2.47 Å [InS₄ tetrahedron, angles 105 to 113°]. S1, S2 and S5 have 2 In at 2.46 to 2.47 Å (106° apart) and 4 K at 3.32 to 3.43 Å. S3 has 2 In at 2.46 Å (105° apart) and 3 K (1 at 3.22, 1 at 3.23 and 1 at 3.91 Å). S4 has 2 In at 2.46 Å (107° apart) and 4 K (2 at 3.24 to 3.25 and 2 at 3.97 to 4.08 Å). The shortest In–In distance is 3.89 Å.", "Formation energy: −1.094 eV per atom, from bcc K (space group Im-3m), tetragonal In (space group I4/mmm) and orthorhombic S₈ (space group Fddd).", "Magnetism: no moments.", "r²SCAN had relaxed the crystal to 28.41 Å³ per atom.", "Band gap (PBE0): 3.90 eV, direct, at Γ. The valence bands are as high at a point near k = (0.13, 0.13, −0.04), to within 0.01 eV. On this structure r²SCAN's gap is 2.67 eV, and direct. Here k is in the reciprocal axes of the conventional cell. PBE0 is meant for wide gaps. In our tests, those that it put under 5 eV were 0.5 eV too wide on average, though ZnO's and AgCl's were a little too narrow."]}, "run_times": {"this_calculation": ["The learned potential PET-MAD, first guess at the structure, which DFT may not use (32 atoms): 13 s on 4 vCPUs (AMD EPYC).", "r²SCAN single point, 3 runs (32 atoms): from 9 s (12 k-points, spin-polarised) to 13 s (48 k-points) on 16 vCPUs (AMD EPYC), summing to 33 s.", "r²SCAN single point (32 atoms, 9 k-points): 23 s on 4 vCPUs (Intel Xeon).", "r²SCAN relaxation (32 atoms, 12 k-points, 7 steps): 13 s on 16 vCPUs (AMD EPYC).", "PBE0 relaxation (32 atoms, 9 k-points, 4 steps): 74 s on 32 vCPUs (Intel Xeon).", "r²SCAN single point with band energies, 5 runs (32 atoms, 12 k-points): from 9 s (bands at 6 k-points) to 17 s (bands at 15 k-points) on 16 vCPUs, summing to 71 s.", "PBE0 single point with band energies (32 atoms, 9 k-points, bands at 1 k-point): 41 s on 32 vCPUs (Intel Xeon).", "Together these used 95 vCPU-minutes."]}}